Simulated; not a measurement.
{"formula": "HfRh", "space_group": "Pm-3m", "property": "a structure, formation energy and energy above competing phases from up to four learned potentials", "method": {"name": "a look by learned potentials, starting from the crystal as relaxed in r²SCAN", "program": "UPET 0.3.1; MACE 0.3.16; ASE 3.30", "run_in": "the learned potential PET-MAD", "as_run": ["Learned potentials relaxed the crystal again, with its symmetry kept, so the structure and all values here come from their relaxations and not from DFT's. They give no moments and no gap. This is PET-MAD's structure."], "in_general": "Up to four learned potentials, and not DFT, relax the crystal, its elements and its likeliest competing phases: PET-MAD 1.6 and PET-OMATPES, which learned r²SCAN, and PET-OMat and MACE-MPA-0, which learned PBE. The first that suits it gives the values. None has dispersion or tells magnetic orders apart. For nine in ten dense, nonmagnetic crystals, volume was within 1% of r²SCAN's, and energy above competing phases within 25 meV per atom. ASE relaxes each structure, and our own scripts compare their energies. A gas is taken as a solid, with a fixed correction to r²SCAN's gas in the potentials that learned that functional."}, "notes": ["potential | learned from | space group | volume (Å³ per atom) | formation energy (eV per atom) | height above the lowest mixture (meV per atom) | height above the formula's lowest other listed structure (meV per atom)", "Fixed settings of the potentials' relaxations of a crystal and its competing phases, unless a run says otherwise: BFGS moves the atoms and the cell together, in steps of up to 0.15 Å, until the forces are under 0.003 eV/Å or ten energies in a row lie within 0.04 meV per atom. It stops after 300 steps, or fewer in a cell of over 20 atoms, and has then settled only if its energy moved by under 2 meV per atom in the last fifth of those steps."], "caution": "Some of these results are doubtful; see the notes after them.", "values": {"volume_in_a_learned_potential_at_its_own_relaxed_structure_in_Å³_per_atom": 17.36, "formation_energy_in_a_learned_potential_at_its_own_relaxed_structures_in_eV_per_atom": -0.875, "energy_above_competing_phases_in_a_learned_potential_at_its_own_relaxed_structures_in_meV_per_atom": 59}, "structure": {"cell": {"a": 3.254}, "sites": [["Hf", "1a", 0, 0, 0], ["Rh", "1b", 0.5, 0.5, 0.5]], "relaxed_in": "r²SCAN", "starting_structure": "a measured one from the Crystallography Open Database"}, "notes_on_the_results": {"notes": ["Learned potentials relaxed the crystal again, with its symmetry kept, so the structure and all values here come from their relaxations and not from DFT's. They give no moments and no gap. This is PET-MAD's structure.", "Relaxed HfRh: space group Pm-3m, 2 atoms in the primitive cell, 17.36 Å³ per atom, 13.46 g/cm³", "{\"group\": \"Pm-3m\", \"cell\": {\"a\": 3.262}, \"sites\": [[\"Hf\", \"1a\", 0, 0, 0], [\"Rh\", \"1b\", 0.5, 0.5, 0.5]]}", "Neighbours: Hf has 8 Rh at 2.83 Å and 6 Hf at 3.26 Å. Rh has 8 Hf at 2.83 Å and 6 Rh at 3.26 Å.", "PET-MAD | r²SCAN | Pm-3m | 17.36 | −0.875 | −28 | 59", "PET-OMATPES | r²SCAN | Pm-3m | 17.14 | −0.902 | −23 | 63", "PET-OMat | PBE | Pm-3m | 17.45 | −0.833 | −10 | 64", "MACE-MPA-0 | PBE | Pm-3m | 17.53 | −0.877 | −45 | 16", "Each potential's energies are on its own scale. It relaxed the elements too, and the listed phases that were likeliest to compete: 6 compounds of other formulas and 3 other structures of this formula. In PET-MAD the energy above these competing phases is 59 meV per atom, which is the height above the lowest other listed structure.", "In PET-MAD, the lowest mixture is 64% Hf₃Rh₄ (from Alexandria, space group R-3) and 36% Hf₅Rh₃ (structure by analogy, space group P6_3/mcm), by atoms. In PET-OMATPES, PET-OMat and MACE-MPA-0, it is 64% Hf₃Rh₄ (from Alexandria, space group R-3) and 36% Hf₅Rh₃ (from Alexandria, space group P4/mmm), by atoms. In each potential, the formula's lowest other listed structure is HfRh (structure by analogy, space group Cmcm).", "The two that learned PBE differ by over 40 meV per atom in a height, although their atoms are arranged alike, so at least one of them is far off here.", "Relaxing the crystal took 2 steps in PET-MAD, 2 steps in PET-OMATPES (from PET-MAD's result), 2 steps in PET-OMat and 2 steps in MACE-MPA-0."]}, "run_times": {"this_calculation": ["The learned potentials MACE-MPA-0, PET-MAD, PET-OMat and PET-OMATPES, relaxation in each, 13 runs: from 11 s to 31 s (both of those: 2 atoms) on 4 vCPUs (AMD EPYC), summing to 4.9 min."]}}